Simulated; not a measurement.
{"property": "capture of carriers at a defect's level", "host": "silicon", "formula": "Si", "space_group": "Fd-3m", "defect": "Bi on a site of Si next to a vacancy of Si", "symbol": "Bi_Si–v_Si", "level": "(0/-1)", "series": ["Capture at the levels of Bi_Si–v_Si in silicon", "Capture at the (0/-1) level of Bi_Si in silicon, alone and with a neighbouring defect", "Capture at the (0/-1) level of v_Si in silicon, alone and with a neighbouring defect"], "method": "Every value is calculated by DFT, and not measured, in our plane-wave PAW DFT code. Each is under its method's name: the screened hybrid HSE06; DD-r²SCAN, which is r²SCAN with a share of 1/ε∞ = 0.089 of unscreened exact exchange; the middle-range hybrid HISS; or plain r²SCAN, whose gap is too narrow. The cell has 216 sites, on r²SCAN's lattice, with a shifted 2×2×2 k-mesh and smooth cutoffs centred on 300 eV (HSE06 and HISS) and 330 eV (DD-r²SCAN and r²SCAN). Each charge's start came from a search of many sites, shapes and spins in r²SCAN and HSE06, on an earlier build. HSE06 relaxed those starts. To find two states that a downhill path joins, one charge's structure is then given the other charge and relaxed. Each method relaxed both states at those spins, and followed each along the line through the minima, with closed shells kept unpolarised. Lower electronic states were searched for at both minima's structures, and not at the other points. The points take a looser SCF tolerance than the default, which moved a test's energy by under 0.2 meV. Where the carrier leaves its orbital on the defect, the difference of the two curves is extended as a straight line. Levels have Kumagai and Oba's correction (Phys. Rev. B 89, 195205), and count from that method's own band edges. Cross-sections follow Alkauskas, Yan and Van de Walle (Phys. Rev. B 90, 075202), on each method's anharmonic curves. All take HSE06's electron–phonon coupling with the bands within 26 meV of the edge, uncorrected for the cell's charge, and a point charge's Sommerfeld factor at HSE06's harmonic mean mass. That analysis is by our own code. There is no spin–orbit coupling, dispersion term, vibrational entropy or narrowing of the gap by vibrations.", "lab_check": {"result": "This kind missed most of the marks that were set before it was compared with measurements. Only its levels passed. The figures are HSE06's, mostly for Si, Ge and GaN, and no gate oxide or silicon nitride was checked.", "levels": "Passed in HSE06 and DD-r²SCAN, and missed in the other two. 55 of 57 were found, and missed by 0.13 eV on average (10% of the gap), and by up to 0.67. DD-r²SCAN's missed by 0.13, HISS's by 0.18 and r²SCAN's by 0.28. Differences within a host missed by 0.14 eV, which is 90% of their mean size, though those over 0.2 eV had the right sign in 93% of pairs. The only three in oxides (Ga₂O₃ and ZnO) were all about 0.4 eV too shallow (34 to 71% of their depth). HSE06's gaps of GaN and AlN are 8% too narrow, and the other hybrids' 5 to 16% too wide. Oxides' gaps may be further off.", "relaxation_energies": "Missed. 20 were too large by 0.17 eV on average (53% of the measured mean), as an offset and not a factor, and the other hybrids' were larger still. In GaN about 0.07 eV of that comes from how the measured ones are defined. Changes within a host were good to 28%, and those over 0.1 eV had the right sign in 96% of pairs. Ten phonon energies were 37% too low, largely as they leave out the ions beyond the cell.", "light": "Missed. All 16 energies were too low, by 0.45 eV on average (17%; DD-r²SCAN's missed by 12% and HISS's by 11%) and by up to 1.3 in ZnO, though changes over 0.2 eV within a host all had the right sign. Ten widths in GaN were within 11% on average, but their order was unreliable.", "cross_sections": "Missed badly. 30 of 44 got a value. The 16 that release under three times their relaxation energy were off by a median factor of 10, and by up to 10⁵. The other 14 were off by a median factor of about 6,000, and by up to 10¹⁰ or more, nearly all too low, as were all 7 at attractive centres.", "barriers": "Missed. The cross-sections' own had a value for only 11, which missed by 0.02 eV on average, or as much as their size. Of the 16 classical barriers on the curves, 8 were under 0.1 eV, and the rest were 0.12 to 2.3 eV. So a high barrier or a small cross-section here doesn't show that the real capture is slow."}, "known_error": "A random sample, of 69 levels of 25 defects, was repeated in HSE06 in a cell about twice as large, at one k-point. In gaps over 2 eV the levels moved by 0.3% of the gap on average, the relaxation energies by 1.5% of their mean and the barriers by 5% of theirs. In narrower gaps those were 1.3%, 7% and 27%, the last mostly in a few cases. Cross-sections typically moved under twofold, but at worst by over 10⁵ (in Ge). By the later, fuller set of those repeats, about one in nine distances between the minima, and one in seven Huang–Rhys factors, moved by 10% or more. Searching 26 crossings in all coordinates changed their barriers by about 20% of their mean, and lowered 5 by over 0.1 eV. In a small cell, VASP's HSE06 repeated 172 sums of the two relaxation energies to 0.3% of their mean in the wider gaps, and to 0.5% in the narrower. In one more it ended in another electronic state, and was 55% higher. A barrier that rests on an extended curve is rough. Searching 61 defects again, with three times the random moves, found a lower state at 7 of their 183 stable charges (4%).", "definitions": "Q is the mass-weighted distance along the straight line from the higher charge's minimum (x = 0) to the lower's (x = 1). A charge's relaxation energy is its energy at the other's structure above its own minimum. Its phonon energy is from the cell's curvature along Q about that minimum, and its Huang–Rhys factor counts the phonons in its relaxation. A barrier on the curves is the least classical energy at which the two states meet, with the carrier at its band's edge. Tunnelling or a crossing off the line can make a real activation energy far lower, and a repulsive centre's field adds to it. Marcus's is (released − λ)²/4λ, for the mean relaxation energy λ, where the two are within twofold. A capture is inverted if it releases more than the final charge's relaxation energy. Light's energies are vertical ones, between the level and that band's edge. They're given where they lie in the gap and both charges keep the carrier on the defect, and don't show that it glows. A width is at half height, for a Gaussian. It takes one vibration along the line for all those in the cell, and so is narrower than they would give wherever soft and stiff ones both take part. A cross-section is for direct capture by many phonons alone, into one final structure, and is the coefficient over √(3kT/m), with the density-of-states mass. It leaves out capture through excited or hydrogen-like states, other vibrations, Auger capture and light, so a real one can be far larger. The carrier is taken to be in its band, though many oxides trap holes by themselves. A host's atom between the sites, with an empty site beside it, has sometimes just swung aside by about 1 Å, with its bonds whole. A small v is a vacancy.", "notes_with_values_in_HSE06_unless_they_name_another_method": ["Some of these results are doubtful; see the notes after them."], "band_gap_eV": {"HSE06": 1.14, "DD-r²SCAN": 1.15, "HISS": 1.42, "r²SCAN": 0.77}, "level_above_valence_band_eV": {"HSE06": 0.75, "DD-r²SCAN": 0.79, "HISS": 1.08, "r²SCAN": 0.56}, "distance_between_the_minima_u½Å": {"HSE06": 1.96, "DD-r²SCAN": 2.01, "HISS": 1.89, "r²SCAN": 1.82}, "longest_move_of_an_atom_Å": {"HSE06": 0.16, "DD-r²SCAN": 0.16, "HISS": 0.17, "r²SCAN": 0.13}, "states": [{"charge": 0, "net_spin_μB": 1, "structure_in_HSE06": "One Bi lies 0.64 Å from a 4-fold site of Si, with 6 Si at 2.70 to 3.39 Å. A 4-fold site of Si is empty, 1.71 Å from the Bi.", "relaxation_energy_eV": {"HSE06": 0.11, "DD-r²SCAN": 0.12, "HISS": 0.14, "r²SCAN": 0.08}, "phonon_energy_meV": {"HSE06": 15, "DD-r²SCAN": 16, "HISS": 18, "r²SCAN": 15}, "Huang_Rhys_factor": {"HSE06": 6.9, "DD-r²SCAN": 7.3, "HISS": 7.7, "r²SCAN": 5.6}}, {"charge": -1, "net_spin_μB": 2, "structure_in_HSE06": "One Bi lies 0.59 Å from a 4-fold site of Si, with 6 Si at 2.70 to 3.30 Å. A 4-fold site of Si is empty, 1.77 Å from the Bi.", "relaxation_energy_eV": {"HSE06": 0.1, "DD-r²SCAN": 0.1, "HISS": 0.12, "r²SCAN": 0.07}, "phonon_energy_meV": {"HSE06": 15, "DD-r²SCAN": 14, "HISS": 17, "r²SCAN": 14}, "Huang_Rhys_factor": {"HSE06": 6.8, "DD-r²SCAN": 6.9, "HISS": 7.0, "r²SCAN": 5.4}}], "electron_capture": {"reaction": "Bi_Si–v_Si(0) + e⁻ → Bi_Si–v_Si(-1)", "centre": "neutral", "energy_released_eV": {"HSE06": 0.39, "DD-r²SCAN": 0.36, "HISS": 0.34, "r²SCAN": 0.21}, "barrier_on_the_curves_eV": {"HSE06": 0.35, "DD-r²SCAN": 0.33, "HISS": 0.17, "r²SCAN": 0.1}, "Marcus's_barrier_eV": {"HSE06": 0.19, "DD-r²SCAN": 0.14, "HISS": 0.08, "r²SCAN": 0.06}, "emitted_light_eV": {"HSE06": 0.28, "DD-r²SCAN": 0.26, "HISS": 0.22, "r²SCAN": 0.14}, "its_width_at_0_K_eV": {"HSE06": 0.09, "DD-r²SCAN": 0.09, "HISS": 0.1, "r²SCAN": 0.07}, "absorbed_light_that_frees_the_carrier_eV": {"HSE06": 0.49, "DD-r²SCAN": 0.47, "HISS": 0.48, "r²SCAN": 0.3}, "doubts_on_the_cross_section": "In HSE06 the capture releases over three times its relaxation energy, where one vibration gives far too little, and other routes usually take over.", "direct_multiphonon_cross_section_at_300_K_cm²": {"HSE06": 3.6e-18, "DD-r²SCAN": 7.5e-18, "HISS": 1.4e-16, "r²SCAN": 8.9e-16}, "its_range_among_the_hybrids_in_decades": 1.6, "in_HSE06": {"coupling_eV_per_u½Å": 0.022, "coupling_taken_at": "Bi_Si–v_Si(0)", "Sommerfeld_factor_at_300_K": 1.0, "coefficient_at_300_K_cm³_per_s": 7.4e-11, "cross_section_cm²": {"150 K": 7.5e-20, "450 K": 3.1e-17}, "its_activation_energy_near_300_K_eV": 0.14}}, "hole_capture": {"reaction": "Bi_Si–v_Si(-1) + h⁺ → Bi_Si–v_Si(0)", "centre": "attractive", "energy_released_eV": {"HSE06": 0.75, "DD-r²SCAN": 0.79, "HISS": 1.08, "r²SCAN": 0.56}, "barrier_rests_on_an_extended_curve_in": "HSE06, DD-r²SCAN, HISS and r²SCAN", "barrier_on_the_curves_eV": {"HSE06": "1.0 to over 2.5, by where the extension begins", "DD-r²SCAN": "1.0 to 2.4, by where the extension begins", "HISS": 2.1, "r²SCAN": 0.69}, "Marcus's_barrier_eV": {"HSE06": 1.02, "DD-r²SCAN": 1.09, "HISS": 1.75, "r²SCAN": 0.74}, "emitted_light_eV": {"HSE06": 0.65, "DD-r²SCAN": 0.68, "HISS": 0.94, "r²SCAN": 0.48}, "its_width_at_0_K_eV": {"HSE06": 0.09, "DD-r²SCAN": 0.1, "HISS": 0.12, "r²SCAN": 0.08}, "absorbed_light_that_frees_the_carrier_eV": {"HSE06": 0.85, "DD-r²SCAN": 0.89, "HISS": 1.2, "r²SCAN": 0.63}, "doubts_on_the_cross_section": "An attractive centre often captures much faster through its hydrogen-like states.", "direct_multiphonon_cross_section_at_300_K_cm²": {"HISS": "under 1e-24", "r²SCAN": 6.5e-22}, "in_HSE06": {"coupling_eV_per_u½Å": 0.013, "coupling_taken_at": "Bi_Si–v_Si(0)", "Sommerfeld_factor_at_300_K": 6.9}}, "agreement_between_methods": {"the_level_lies": {"in the gap's upper half": "HSE06, DD-r²SCAN, HISS and r²SCAN"}, "the_lower_barrier_on_the_curves_is": {"the electron's": "HISS and r²SCAN"}, "the_electron's_capture_is": {"inverted": "HSE06, DD-r²SCAN, HISS and r²SCAN"}, "the_hole's_capture_is": {"inverted": "HSE06, DD-r²SCAN, HISS and r²SCAN"}, "range_of_λ_among_the_hybrids_as_percent_of_its_mean": 23}, "atoms_in_HSE06": {"bonds_and_near_distances_that_change_most_Å_from_0_to_-1": ["Si2–Si3 3.921 → 3.628", "Si2–Si1 3.872 → 3.620", "Si3–Si1 3.873 → 3.624", "Si2–Si9 2.341 → 2.367", "Si3–Si10 2.341 → 2.367", "Si8–Si1 2.352 → 2.367", "Si1–Si7 2.352 → 2.368", "Si5–Bi1 2.713 → 2.698", "Si6–Bi1 2.714 → 2.699"], "shortest_distances_between_a_vacancy's_neighbours_Å": ["Si–Bi 3.35 → 3.30 (3.85 in the perfect crystal)", "Si–Bi 3.35 → 3.30 (3.85 in the perfect crystal)", "Si–Bi 3.39 → 3.30 (3.85 in the perfect crystal)", "Si–Si 3.87 → 3.62 (3.85 in the perfect crystal)", "Si–Si 3.87 → 3.62 (3.85 in the perfect crystal)", "Si–Si 3.92 → 3.63 (3.85 in the perfect crystal)"], "columns": "atom | place at x = 0, in Å from the defect's middle | move to x = 1, in Å | moments at x = 0 and 1, in μB", "nearest_atoms": ["Bi1 | 0.50 0.50 -0.49 | 0.02 0.03 -0.05 | 0.04 0.07", "Si1 | -1.88 -1.88 -0.87 | 0.07 0.07 0.11 | -0.37 0.31", "Si2 | 0.89 -1.89 1.84 | -0.13 0.08 -0.04 | 0.40 0.31", "Si3 | -1.89 0.89 1.84 | 0.08 -0.13 -0.04 | 0.40 0.32", "Si4 | 2.27 2.27 0.55 | 0.01 0.01 -0.01 | -0.06 0.04", "Si5 | -0.56 2.26 -2.26 | 0.01 0.02 -0.03 | 0.07 0.04", "Si6 | 2.26 -0.56 -2.26 | 0.02 0.01 -0.03 | 0.07 0.04", "Si7 | -3.21 -0.49 -2.22 | 0.03 -0.03 0.03 | -0.03 0.04", "Si8 | -0.49 -3.21 -2.22 | -0.03 0.03 0.03 | -0.03 0.04", "Si9 | 2.23 -3.23 0.48 | -0.05 0.04 0.03 | 0.04 0.04", "Si10 | -3.23 2.23 0.48 | 0.04 -0.05 0.02 | 0.04 0.04"]}, "curves_in_HSE06": {"columns": "x | Q in u½Å | the cell's energy in eV above its own minimum, of Bi_Si–v_Si(0) | of Bi_Si–v_Si(-1). Brackets mark a point that the curve leaves out, as one charge's electrons are changing their state there or before it, and a dash one that wasn't obtained.", "points": ["-4.88 | -9.59 | 2.579 | (3.073)", "-3.52 | -6.91 | 1.384 | 1.883", "-2.30 | -4.51 | 0.599 | 1.039", "-1.14 | -2.23 | 0.145 | 0.449", "0.00 | 0.00 | 0.000 | 0.101", "0.25 | 0.49 | 0.007 | 0.057", "0.50 | 0.98 | 0.027 | 0.025", "0.75 | 1.47 | 0.061 | 0.006", "1.00 | 1.96 | 0.106 | 0.000", "2.18 | 4.27 | (0.456) | 0.143", "3.40 | 6.68 | (0.869) | 0.612", "4.58 | 9.00 | – | 1.466", "5.56 | 10.92 | – | 2.792"]}, "host_crystal": {"primitive_cell_Å": ["0.0000 2.7221 -2.7221", "-2.7221 -2.7221 0.0000", "0.0000 2.7221 2.7221"], "supercell_matrix": [[-3, -6, -3], [-3, 0, 3], [-3, 0, -3]], "nearest_image_Å": 16.3, "means_over_directions_in_HSE06": {"optical_permittivity": 11.22, "static_permittivity": 11.2}, "masses_of_one_band_and_valley_in_HSE06": {"electron": {"density_of_states": 0.32, "harmonic_mean": 0.26}, "hole": {"density_of_states": 0.57, "harmonic_mean": 0.22}}}, "notes_on_the_results": {"notes_with_values_in_HSE06_unless_they_name_another_method": ["In the search for starts Bi_Si–v_Si(0) had another spin within 0.1 eV, so its spin is undecided.", "Bi_Si–v_Si(0) has opposed moments, and may be a broken-symmetry stand-in for its true spin state.", "Bi_Si–v_Si(-1) has parallel spins that are shared among several atoms, which a hybrid's single determinant may favour too much.", "In the search for starts Bi_Si–v_Si(-1) had another spin within 0.1 eV, so its spin is undecided.", "In HSE06 and DD-r²SCAN the range of the hole's barrier includes an extension from a point at which two orbitals seem to mix, which tends to be too high."]}, "run_times": ["HSE06 relaxation and search for lower electronic states in our DFT code, 3 runs (215 atoms): 32 to 49 s each on one H200.", "HSE06 in our DFT code: both charges' relaxations, the points of both curves, and the searches for lower electronic states (215 atoms): 317 s on one H200.", "HSE06 relaxation of the perfect supercell, and band edges in the primitive cell, in our DFT code (216 atoms): 23 s on one H200.", "HSE06 electron–phonon couplings with the band edges in our DFT code (215 atoms): 314 s on one H200.", "DD-r²SCAN in our DFT code: both charges' relaxations, the points of both curves, and the searches for lower electronic states (215 atoms): 522 s on one H200.", "DD-r²SCAN relaxation of the perfect supercell, and band edges in the primitive cell, in our DFT code (216 atoms): 18 s on one H200.", "HISS in our DFT code: both charges' relaxations, the points of both curves, and the searches for lower electronic states (215 atoms): 437 s on one H200.", "HISS relaxation of the perfect supercell, and band edges in the primitive cell, in our DFT code (216 atoms): 29 s on one H100.", "r²SCAN in our DFT code: both charges' relaxations, the points of both curves, and the searches for lower electronic states (215 atoms): 2,808 s on 32 vCPUs (AMD EPYC).", "r²SCAN relaxation of the perfect supercell, and band edges in the primitive cell, in our DFT code (216 atoms): 31 s on 32 vCPUs (AMD EPYC)."]}